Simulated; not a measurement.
{"material": "amorphous In₂Si₂O₇ on GaN", "family": "amorphous insulators on GaN and silicon carbide", "design": {"channel": "GaN", "host": "In", "guest": "Si", "share": 0.5, "nitrogen": 0}, "what": "one periodic stack of amorphous In₂Si₂O₇ and GaN(0001), with two interfaces", "formula": "Ga120In22H18N120O86Si22", "method": "Quenched from the melt with the learned potential PET-MAD, and partly relaxed in r²SCAN with the channel's inner planes held. The barriers use this stack's line-up, HSE06 edges for the channel, and dielectric-dependent PBE0 edges for the vibrating glass. The channel is two mirrored halves, whose backs are capped with hydrogen and face each other across a gap.", "check_against_measurements": {"summary": "Barriers for holes were compared with 18 photoemission values from three groups, mostly of simple oxides on GaN. A change of insulator within one group's values was 0.63 eV off, against 1.03 eV for predicting no change, but among the metal oxides alone it was hardly better than predicting no change. Barriers for electrons failed the same check (1.6 eV off, no better than no change), and oxynitrides, the interface's own dipole and the other properties are unchecked.", "properties": {"barrier for holes": {"bar": "missed, with an error in a change of 0.63 eV, where 0.5 was allowed and predicting no change gives 1.03", "least_change_taken_as_resolved": "0.65 eV"}}, "failed": {"barrier for electrons": "an error in a change of 1.63 eV, against a bar of 0.50 and 1.60 for predicting no change"}}, "known_limit": "Against 12 measured cases on GaN and SiC, ten of this method's conduction edges were within about 0.8 eV, as often high as low. MgO's was about 3 eV too low, and that of an oxide of Al and Ti 1.5 eV too high. So a change in the barrier for electrons between insulators was no better than predicting none.", "caveats": ["By our own rule, a cell is partly crystallised if its cations' strongest Bragg peak is over half a perfect crystal's. Glassy ones have 0.15 to 0.4 of it, and some lie between.", "The hybrid's gaps of these glasses can miss those of real films by about 2 eV either way. Silica's is 9.9 eV against a measured 8.9 (Afanas'ev and Stesmans, 2000), and MgO's barriers on GaN are 2.3 eV for holes and 0.1 for electrons, against a measured 1.2 and 2.8 (Supardan and colleagues, 2019)."], "against_photoemission": "This very pair wasn't compared. In the check's SiO₂ on GaN, the barrier for holes is within 0.1 eV of the median of 2 series of measurements (whose values span 1.2 eV). This design may miss by another amount.", "quench_ps": 13.8, "partly_crystallised": false, "strongest_bragg_peak_of_the_cations": 0.232, "barriers_ev": {"electrons": 0.294, "holes": 1.749}, "r2scan_gap_at_one_k_point_ev": 1.084, "largest_force_left_ev_angstrom": 0.119, "structure_from_learned_potential": {"lattice_angstrom": [[9.567, 5.524, 0.0], [-9.567, 5.524, 0.0], [0.0, 0.0, 50.047]], "sites_fractional": [["Ga", 0.007, 0.5055, 0.5591], ["Ga", 0.1632, 0.8336, 0.5612], ["Ga", 0.9969, 0.999, 0.5625], ["Ga", 0.1783, 0.3387, 0.56], ["Ga", 0.3342, 0.6742, 0.5598], ["Ga", 0.3321, 0.167, 0.5605], ["Ga", 0.4755, 0.4864, 0.5608], ["Ga", 0.6705, 0.8356, 0.5622], ["Ga", 0.5006, 0.0024, 0.557], ["Ga", 0.6652, 0.3325, 0.5576], ["Ga", 0.8277, 0.6631, 0.5597], ["Ga", 0.835, 0.1664, 0.5601], ["N", 0.1687, 0.6731, 0.5469], ["N", 0.33, 0.9999, 0.5473], ["N", 0.1638, 0.1625, 0.5482], ["N", 0.331, 0.5105, 0.5455], ["N", 0.5054, 0.837, 0.5477], ["N", 0.4975, 0.3337, 0.5476], ["N", 0.6545, 0.6589, 0.5498], ["N", 0.8343, 0.9998, 0.548], ["N", 0.6703, 0.1687, 0.5462], ["N", 0.8337, 0.4989, 0.5475], ["N", 0.9952, 0.8327, 0.5484], ["N", 0.0058, 0.3342, 0.5485], ["Ga", 0.1675, 0.6681, 0.5084], ["Ga", 0.3319, 0.9996, 0.5085], ["Ga", 0.1656, 0.1653, 0.5091], ["Ga", 0.3332, 0.5015, 0.5077], ["Ga", 0.5011, 0.833, 0.5087], ["Ga", 0.4991, 0.3335, 0.5084], ["Ga", 0.6642, 0.6657, 0.5097], ["Ga", 0.8337, 0.9997, 0.5091], ["Ga", 0.6678, 0.1668, 0.5078], ["Ga", 0.8339, 0.5004, 0.5084], ["Ga", 1.0, 0.8341, 0.5092], ["Ga", 0.0012, 0.3333, 0.509], ["N", 0.0, 0.5, 0.4959], ["N", 0.1667, 0.8333, 0.4959], ["N", 0.0, 0.0, 0.4959], ["N", 0.1667, 0.3333, 0.4959], ["N", 0.3333, 0.6667, 0.4959], ["N", 0.3333, 0.1667, 0.4959], ["N", 0.5, 0.5, 0.4959], ["N", 0.6667, 0.8333, 0.4959], ["N", 0.5, 0.0, 0.4959], ["N", 0.6667, 0.3333, 0.4959], ["N", 0.8333, 0.6667, 0.4959], ["N", 0.8333, 0.1667, 0.4959], ["Ga", 0.0, 0.5, 0.4568], ["Ga", 0.1667, 0.8333, 0.4568], ["Ga", 0.0, 0.0, 0.4568], ["Ga", 0.1667, 0.3333, 0.4568], ["Ga", 0.3333, 0.6667, 0.4568], ["Ga", 0.3333, 0.1667, 0.4568], ["Ga", 0.5, 0.5, 0.4568], ["Ga", 0.6667, 0.8333, 0.4568], ["Ga", 0.5, 0.0, 0.4568], ["Ga", 0.6667, 0.3333, 0.4568], ["Ga", 0.8333, 0.6667, 0.4568], ["Ga", 0.8333, 0.1667, 0.4568], ["N", 0.1667, 0.6667, 0.444], ["N", 0.3333, 1.0, 0.444], ["N", 0.1667, 0.1667, 0.444], ["N", 0.3333, 0.5, 0.444], ["N", 0.5, 0.8333, 0.444], ["N", 0.5, 0.3333, 0.444], ["N", 0.6667, 0.6667, 0.444], ["N", 0.8333, 1.0, 0.444], ["N", 0.6667, 0.1667, 0.444], ["N", 0.8333, 0.5, 0.444], ["N", 0.0, 0.8333, 0.444], ["N", 1.0, 0.3333, 0.444], ["Ga", 0.1667, 0.6667, 0.4049], ["Ga", 0.3333, 1.0, 0.4049], ["Ga", 0.1667, 0.1667, 0.4049], ["Ga", 0.3333, 0.5, 0.4049], ["Ga", 0.5, 0.8333, 0.4049], ["Ga", 0.5, 0.3333, 0.4049], ["Ga", 0.6667, 0.6667, 0.4049], ["Ga", 0.8333, 1.0, 0.4049], ["Ga", 0.6667, 0.1667, 0.4049], ["Ga", 0.8333, 0.5, 0.4049], ["Ga", 0.0, 0.8333, 0.4049], ["Ga", 1.0, 0.3333, 0.4049], ["N", 0.0, 0.5, 0.3921], ["N", 0.1667, 0.8333, 0.3921], ["N", 0.0, 0.0, 0.3921], ["N", 0.1667, 0.3333, 0.3921], ["N", 0.3333, 0.6667, 0.3921], ["N", 0.3333, 0.1667, 0.3921], ["N", 0.5, 0.5, 0.3921], ["N", 0.6667, 0.8333, 0.3921], ["N", 0.5, 0.0, 0.3921], ["N", 0.6667, 0.3333, 0.3921], ["N", 0.8333, 0.6667, 0.3921], ["N", 0.8333, 0.1667, 0.3921], ["Ga", 0.0, 0.5, 0.353], ["Ga", 0.1667, 0.8333, 0.353], ["Ga", 0.0, 0.0, 0.353], ["Ga", 0.1667, 0.3333, 0.353], ["Ga", 0.3333, 0.6667, 0.353], ["Ga", 0.3333, 0.1667, 0.353], ["Ga", 0.5, 0.5, 0.353], ["Ga", 0.6667, 0.8333, 0.353], ["Ga", 0.5, 0.0, 0.353], ["Ga", 0.6667, 0.3333, 0.353], ["Ga", 0.8333, 0.6667, 0.353], ["Ga", 0.8333, 0.1667, 0.353], ["N", 0.1667, 0.6667, 0.3403], ["N", 0.3333, 1.0, 0.3403], ["N", 0.1667, 0.1667, 0.3403], ["N", 0.3333, 0.5, 0.3403], ["N", 0.5, 0.8333, 0.3403], ["N", 0.5, 0.3333, 0.3403], ["N", 0.6667, 0.6667, 0.3403], ["N", 0.8333, 1.0, 0.3403], ["N", 0.6667, 0.1667, 0.3403], ["N", 0.8333, 0.5, 0.3403], ["N", 0.0, 0.8333, 0.3403], ["N", 1.0, 0.3333, 0.3403], ["H", 0.3333, 1.0, 0.3199], ["H", 0.1667, 0.1667, 0.3199], ["H", 0.3333, 0.5, 0.3199], ["H", 0.5, 0.8333, 0.3199], ["H", 0.6667, 0.6667, 0.3199], ["H", 0.6667, 0.1667, 0.3199], ["H", 0.8333, 0.5, 0.3199], ["H", 0.0, 0.8333, 0.3199], ["H", 1.0, 0.3333, 0.3199], ["Ga", 0.0003, 0.496, 0.0029], ["Ga", 0.1714, 0.8324, 0.0002], ["Ga", 0.0005, 0.9983, 0.9991], ["Ga", 0.1706, 0.3346, 0.0004], ["Ga", 0.3352, 0.664, 0.0007], ["Ga", 0.3347, 0.1672, 0.9994], ["Ga", 0.5035, 0.4995, 0.0004], ["Ga", 0.6731, 0.8373, 0.9977], ["Ga", 0.5015, 0.0003, 0.9998], ["Ga", 0.664, 0.3283, 0.9985], ["Ga", 0.8421, 0.6653, 0.9971], ["Ga", 0.8365, 0.1637, 0.0017], ["N", 0.1695, 0.6653, 0.0136], ["N", 0.3341, 0.9988, 0.0131], ["N", 0.1678, 0.1665, 0.0119], ["N", 0.3357, 0.4998, 0.0138], ["N", 0.5026, 0.8328, 0.0116], ["N", 0.5014, 0.333, 0.0131], ["N", 0.6749, 0.6691, 0.0105], ["N", 0.8357, 0.998, 0.0141], ["N", 0.6689, 0.1644, 0.0127], ["N", 0.8303, 0.495, 0.0124], ["N", 0.0044, 0.8328, 0.012], ["N", 0.0033, 0.3313, 0.0136], ["Ga", 0.1677, 0.6671, 0.0523], ["Ga", 0.3333, 0.9998, 0.0518], ["Ga", 0.1667, 0.1663, 0.0513], ["Ga", 0.3336, 0.4999, 0.0522], ["Ga", 0.5012, 0.8338, 0.0512], ["Ga", 0.5003, 0.3332, 0.0516], ["Ga", 0.6687, 0.6679, 0.0505], ["Ga", 0.8335, 0.9992, 0.052], ["Ga", 0.6669, 0.1667, 0.0516], ["Ga", 0.8315, 0.4993, 0.0514], ["Ga", 0.0002, 0.8331, 0.0511], ["Ga", 0.0007, 0.3327, 0.0524], ["N", 0.0, 0.5, 0.0647], ["N", 0.1667, 0.8333, 0.0647], ["N", 0.0, 0.0, 0.0647], ["N", 0.1667, 0.3333, 0.0647], ["N", 0.3333, 0.6667, 0.0647], ["N", 0.3333, 0.1667, 0.0647], ["N", 0.5, 0.5, 0.0647], ["N", 0.6667, 0.8333, 0.0647], ["N", 0.5, 0.0, 0.0647], ["N", 0.6667, 0.3333, 0.0647], ["N", 0.8333, 0.6667, 0.0647], ["N", 0.8333, 0.1667, 0.0647], ["Ga", 0.0, 0.5, 0.1038], ["Ga", 0.1667, 0.8333, 0.1038], ["Ga", 0.0, 0.0, 0.1038], ["Ga", 0.1667, 0.3333, 0.1038], ["Ga", 0.3333, 0.6667, 0.1038], ["Ga", 0.3333, 0.1667, 0.1038], ["Ga", 0.5, 0.5, 0.1038], ["Ga", 0.6667, 0.8333, 0.1038], ["Ga", 0.5, 0.0, 0.1038], ["Ga", 0.6667, 0.3333, 0.1038], ["Ga", 0.8333, 0.6667, 0.1038], ["Ga", 0.8333, 0.1667, 0.1038], ["N", 0.1667, 0.6667, 0.1166], ["N", 0.3333, 1.0, 0.1166], ["N", 0.1667, 0.1667, 0.1166], ["N", 0.3333, 0.5, 0.1166], ["N", 0.5, 0.8333, 0.1166], ["N", 0.5, 0.3333, 0.1166], ["N", 0.6667, 0.6667, 0.1166], ["N", 0.8333, 1.0, 0.1166], ["N", 0.6667, 0.1667, 0.1166], ["N", 0.8333, 0.5, 0.1166], ["N", 0.0, 0.8333, 0.1166], ["N", 1.0, 0.3333, 0.1166], ["Ga", 0.1667, 0.6667, 0.1557], ["Ga", 0.3333, 1.0, 0.1557], ["Ga", 0.1667, 0.1667, 0.1557], ["Ga", 0.3333, 0.5, 0.1557], ["Ga", 0.5, 0.8333, 0.1557], ["Ga", 0.5, 0.3333, 0.1557], ["Ga", 0.6667, 0.6667, 0.1557], ["Ga", 0.8333, 1.0, 0.1557], ["Ga", 0.6667, 0.1667, 0.1557], ["Ga", 0.8333, 0.5, 0.1557], ["Ga", 0.0, 0.8333, 0.1557], ["Ga", 1.0, 0.3333, 0.1557], ["N", 0.0, 0.5, 0.1685], ["N", 0.1667, 0.8333, 0.1685], ["N", 0.0, 0.0, 0.1685], ["N", 0.1667, 0.3333, 0.1685], ["N", 0.3333, 0.6667, 0.1685], ["N", 0.3333, 0.1667, 0.1685], ["N", 0.5, 0.5, 0.1685], ["N", 0.6667, 0.8333, 0.1685], ["N", 0.5, 0.0, 0.1685], ["N", 0.6667, 0.3333, 0.1685], ["N", 0.8333, 0.6667, 0.1685], ["N", 0.8333, 0.1667, 0.1685], ["Ga", 0.0, 0.5, 0.2076], ["Ga", 0.1667, 0.8333, 0.2076], ["Ga", 0.0, 0.0, 0.2076], ["Ga", 0.1667, 0.3333, 0.2076], ["Ga", 0.3333, 0.6667, 0.2076], ["Ga", 0.3333, 0.1667, 0.2076], ["Ga", 0.5, 0.5, 0.2076], ["Ga", 0.6667, 0.8333, 0.2076], ["Ga", 0.5, 0.0, 0.2076], ["Ga", 0.6667, 0.3333, 0.2076], ["Ga", 0.8333, 0.6667, 0.2076], ["Ga", 0.8333, 0.1667, 0.2076], ["N", 0.1667, 0.6667, 0.2204], ["N", 0.3333, 1.0, 0.2204], ["N", 0.1667, 0.1667, 0.2204], ["N", 0.3333, 0.5, 0.2204], ["N", 0.5, 0.8333, 0.2204], ["N", 0.5, 0.3333, 0.2204], ["N", 0.6667, 0.6667, 0.2204], ["N", 0.8333, 1.0, 0.2204], ["N", 0.6667, 0.1667, 0.2204], ["N", 0.8333, 0.5, 0.2204], ["N", 0.0, 0.8333, 0.2204], ["N", 1.0, 0.3333, 0.2204], ["H", 0.3333, 1.0, 0.2407], ["H", 0.1667, 0.1667, 0.2407], ["H", 0.3333, 0.5, 0.2407], ["H", 0.5, 0.8333, 0.2407], ["H", 0.6667, 0.6667, 0.2407], ["H", 0.6667, 0.1667, 0.2407], ["H", 0.8333, 0.5, 0.2407], ["H", 0.0, 0.8333, 0.2407], ["H", 1.0, 0.3333, 0.2407], ["O", 0.9036, 0.3304, 0.6523], ["Si", 0.0325, 0.3316, 0.7627], ["O", 0.1808, 0.063, 0.6455], ["O", 0.8801, 0.617, 0.7546], ["Si", 0.3466, 0.5075, 0.9522], ["O", 0.5004, 0.3596, 0.7345], ["O", 0.2381, 0.5688, 0.8259], ["O", 0.486, 0.7742, 0.8446], ["O", 0.3443, 0.6958, 0.5963], ["O", 0.1976, 0.2153, 0.7092], ["O", 0.229, 0.3214, 0.8212], ["Si", 0.9491, 0.0318, 0.7824], ["O", 0.4685, 0.1404, 0.9193], ["Si", 0.0235, 0.6436, 0.9518], ["Si", 0.5193, 0.0223, 0.6553], ["O", 0.6993, 0.0098, 0.8638], ["Si", 0.1573, 0.4129, 0.8141], ["In", 0.857, 0.0496, 0.6262], ["O", 0.7225, 0.1723, 0.8164], ["O", 0.0634, 0.2429, 0.6355], ["O", 0.3599, 0.497, 0.7115], ["In", 0.4061, 0.8915, 0.7152], ["In", 0.5169, 0.8507, 0.6156], ["Si", 0.762, 0.607, 0.6248], ["O", 0.7643, 0.326, 0.7089], ["O", 0.3904, 0.8739, 0.6441], ["Si", 0.5183, 0.466, 0.6587], ["O", 0.0648, 0.6298, 0.9219], ["Si", 0.3301, 0.0106, 0.8318], ["O", 0.1545, 0.8269, 0.598], ["O", 0.0047, 0.8566, 0.6914], ["O", 0.9532, 0.5953, 0.6923], ["O", 0.3569, 0.3649, 0.6542], ["O", 0.4823, 0.8547, 0.9121], ["Si", 0.4829, 0.1589, 0.9513], ["In", 0.8037, 0.4743, 0.7859], ["O", 0.3693, 0.1628, 0.5977], ["O", 0.8929, 0.6571, 0.962], ["O", 0.0017, 0.0123, 0.6], ["O", 0.5295, 0.1583, 0.6387], ["O", 0.5963, 0.4013, 0.6763], ["In", 0.5509, 0.2286, 0.7158], ["O", 0.6992, 0.8893, 0.9623], ["O", 0.8179, 0.5028, 0.6345], ["O", 0.8684, 0.9743, 0.81], ["O", 0.6271, 0.2861, 0.9631], ["Si", 0.8453, 0.3102, 0.831], ["O", 0.8735, 0.0526, 0.9203], ["O", 0.3489, 0.4996, 0.9204], ["O", 0.0203, 0.517, 0.5953], ["In", 0.965, 0.4842, 0.8904], ["O", 0.4821, 0.0544, 0.7407], ["O", 0.1908, 0.3751, 0.9627], ["Si", 0.8494, 0.0128, 0.9515], ["In", 0.9226, 0.4973, 0.7291], ["O", 0.487, 0.7728, 0.7043], ["In", 0.0465, 0.8816, 0.625], ["O", 0.0014, 0.6487, 0.8675], ["O", 0.6545, 0.0103, 0.6446], ["O", 0.5939, 0.5233, 0.6291], ["O", 0.8952, 0.9146, 0.7585], ["O", 0.3462, 0.1584, 0.9635], ["O", 0.2731, 0.2697, 0.8896], ["Si", 0.3336, 0.6442, 0.852], ["O", 0.185, 0.8684, 0.8395], ["O", 0.1019, 0.3737, 0.7328], ["O", 0.011, 0.5005, 0.966], ["In", 0.7556, 0.7135, 0.7563], ["O", 0.0951, 0.7586, 0.6522], ["O", 0.9256, 0.3947, 0.7627], ["O", 0.8345, 0.748, 0.6432], ["In", 0.8215, 0.1517, 0.8918], ["Si", 0.2511, 0.2082, 0.8046], ["In", 0.8503, 0.3563, 0.6129], ["Si", 0.0752, 0.7575, 0.6846], ["O", 0.5055, 0.0214, 0.594], ["O", 0.2666, 0.7256, 0.8693], ["O", 0.8403, 0.4496, 0.8228], ["O", 0.3106, 0.3687, 0.5874], ["O", 0.4746, 0.0091, 0.963], ["O", 0.1173, 0.096, 0.7877], ["Si", 0.1518, 0.7859, 0.8681], ["Si", 0.5026, 0.6383, 0.7038], ["O", 0.5068, 0.0585, 0.6861], ["O", 0.8475, 0.3169, 0.9163], ["O", 0.6156, 0.2938, 0.7735], ["O", 0.3437, 0.6506, 0.9626], ["O", 0.8844, 0.9954, 0.6664], ["Si", 0.2613, 0.407, 0.8945], ["In", 0.7925, 0.4165, 0.6722], ["O", 0.6628, 0.6894, 0.7168], ["O", 0.1957, 0.8993, 0.8922], ["O", 0.6913, 0.866, 0.599], ["O", 0.8353, 0.1769, 0.5969], ["In", 0.3215, 0.1155, 0.8919], ["O", 0.9465, 0.1674, 0.7683], ["Si", 0.0716, 0.3723, 0.6535], ["O", 0.205, 0.7945, 0.7033], ["In", 0.5681, 0.0823, 0.7818], ["O", 0.2966, 0.1366, 0.8273], ["O", 0.8512, 0.3107, 0.8634], ["O", 0.6137, 0.9266, 0.7835], ["In", 0.4909, 0.9203, 0.875], ["O", 0.1752, 0.5228, 0.6422], ["O", 0.9949, 0.3265, 0.8217], ["In", 0.3453, 0.8231, 0.9396], ["Si", 0.5192, 0.3675, 0.7666], ["O", 0.1698, 0.7863, 0.9631], ["O", 0.9765, 0.9945, 0.9632], ["O", 0.8717, 0.1641, 0.9653], ["In", 0.6828, 0.9553, 0.8227], ["O", 0.1638, 0.4263, 0.7816], ["O", 0.4, 0.988, 0.8063], ["O", 0.3751, 0.292, 0.7827], ["O", 0.1132, 0.3642, 0.6838], ["In", 0.0913, 0.0775, 0.6804], ["In", 0.25, 0.2445, 0.6222], ["In", 0.79, 0.7949, 0.682], ["O", 0.4746, 0.4995, 0.9647], ["O", 0.8229, 0.6629, 0.5958], ["In", 0.181, 0.6821, 0.6218], ["O", 0.6475, 0.3002, 0.595], ["In", 0.0057, 0.3376, 0.9411], ["Si", 0.5085, 0.1586, 0.6069], ["O", 0.3263, 0.5179, 0.8697], ["Si", 0.2001, 0.3622, 0.7098], ["O", 0.4267, 0.0598, 0.8595], ["O", 0.0988, 0.3721, 0.9002], ["O", 0.5502, 0.6185, 0.6728], ["O", 0.6242, 0.5304, 0.7767]]}, "structure_after_r2scan": {"lattice_angstrom": [[9.567, 5.524, 0.0], [-9.567, 5.524, 0.0], [0.0, 0.0, 50.047]], "sites_fractional": [["Ga", 0.0082, 0.5056, 0.5598], ["Ga", 0.1641, 0.8341, 0.5616], ["Ga", 0.9983, 0.0001, 0.5624], ["Ga", 0.1797, 0.3397, 0.5602], ["Ga", 0.3348, 0.674, 0.5605], ["Ga", 0.3332, 0.1674, 0.5609], ["Ga", 0.477, 0.4875, 0.5611], ["Ga", 0.6715, 0.8364, 0.5625], ["Ga", 0.5012, 0.0029, 0.5576], ["Ga", 0.6656, 0.3328, 0.558], ["Ga", 0.8296, 0.6644, 0.5595], ["Ga", 0.835, 0.1668, 0.5603], ["N", 0.1695, 0.6732, 0.5473], ["N", 0.3311, 0.0005, 0.5476], ["N", 0.1658, 0.1639, 0.5483], ["N", 0.3321, 0.5112, 0.5456], ["N", 0.5055, 0.8373, 0.5481], ["N", 0.4982, 0.3342, 0.5477], ["N", 0.656, 0.66, 0.55], ["N", 0.835, 0.0004, 0.5481], ["N", 0.6701, 0.1689, 0.5463], ["N", 0.8348, 0.499, 0.5478], ["N", 0.9972, 0.834, 0.5483], ["N", 0.0065, 0.3345, 0.5487], ["Ga", 0.1677, 0.6681, 0.5086], ["Ga", 0.332, 0.9997, 0.5087], ["Ga", 0.166, 0.1656, 0.5091], ["Ga", 0.3333, 0.5017, 0.5077], ["Ga", 0.501, 0.8331, 0.5089], ["Ga", 0.4992, 0.3336, 0.5085], ["Ga", 0.6642, 0.6657, 0.5097], ["Ga", 0.8338, 0.9998, 0.5091], ["Ga", 0.6677, 0.1668, 0.5079], ["Ga", 0.8341, 0.5002, 0.5085], ["Ga", 0.0005, 0.8344, 0.5092], ["Ga", 0.0014, 0.3334, 0.5092], ["N", 0.0, 0.5, 0.4959], ["N", 0.1667, 0.8333, 0.4959], ["N", 0.0, 0.0, 0.4959], ["N", 0.1667, 0.3333, 0.4959], ["N", 0.3333, 0.6667, 0.4959], ["N", 0.3333, 0.1667, 0.4959], ["N", 0.5, 0.5, 0.4959], ["N", 0.6667, 0.8333, 0.4959], ["N", 0.5, 0.0, 0.4959], ["N", 0.6667, 0.3333, 0.4959], ["N", 0.8333, 0.6667, 0.4959], ["N", 0.8333, 0.1667, 0.4959], ["Ga", 0.0, 0.5, 0.4568], ["Ga", 0.1667, 0.8333, 0.4568], ["Ga", 0.0, 0.0, 0.4568], ["Ga", 0.1667, 0.3333, 0.4568], ["Ga", 0.3333, 0.6667, 0.4568], ["Ga", 0.3333, 0.1667, 0.4568], ["Ga", 0.5, 0.5, 0.4568], ["Ga", 0.6667, 0.8333, 0.4568], ["Ga", 0.5, 0.0, 0.4568], ["Ga", 0.6667, 0.3333, 0.4568], ["Ga", 0.8333, 0.6667, 0.4568], ["Ga", 0.8333, 0.1667, 0.4568], ["N", 0.1667, 0.6667, 0.444], ["N", 0.3333, 1.0, 0.444], ["N", 0.1667, 0.1667, 0.444], ["N", 0.3333, 0.5, 0.444], ["N", 0.5, 0.8333, 0.444], ["N", 0.5, 0.3333, 0.444], ["N", 0.6667, 0.6667, 0.444], ["N", 0.8333, 1.0, 0.444], ["N", 0.6667, 0.1667, 0.444], ["N", 0.8333, 0.5, 0.444], ["N", 0.0, 0.8333, 0.444], ["N", 1.0, 0.3333, 0.444], ["Ga", 0.1667, 0.6667, 0.4049], ["Ga", 0.3333, 1.0, 0.4049], ["Ga", 0.1667, 0.1667, 0.4049], ["Ga", 0.3333, 0.5, 0.4049], ["Ga", 0.5, 0.8333, 0.4049], ["Ga", 0.5, 0.3333, 0.4049], ["Ga", 0.6667, 0.6667, 0.4049], ["Ga", 0.8333, 1.0, 0.4049], ["Ga", 0.6667, 0.1667, 0.4049], ["Ga", 0.8333, 0.5, 0.4049], ["Ga", 0.0, 0.8333, 0.4049], ["Ga", 1.0, 0.3333, 0.4049], ["N", 0.0, 0.5, 0.3921], ["N", 0.1667, 0.8333, 0.3921], ["N", 0.0, 0.0, 0.3921], ["N", 0.1667, 0.3333, 0.3921], ["N", 0.3333, 0.6667, 0.3921], ["N", 0.3333, 0.1667, 0.3921], ["N", 0.5, 0.5, 0.3921], ["N", 0.6667, 0.8333, 0.3921], ["N", 0.5, 0.0, 0.3921], ["N", 0.6667, 0.3333, 0.3921], ["N", 0.8333, 0.6667, 0.3921], ["N", 0.8333, 0.1667, 0.3921], ["Ga", 0.0, 0.5, 0.353], ["Ga", 0.1667, 0.8333, 0.353], ["Ga", 0.0, 0.0, 0.353], ["Ga", 0.1667, 0.3333, 0.353], ["Ga", 0.3333, 0.6667, 0.353], ["Ga", 0.3333, 0.1667, 0.353], ["Ga", 0.5, 0.5, 0.353], ["Ga", 0.6667, 0.8333, 0.353], ["Ga", 0.5, 0.0, 0.353], ["Ga", 0.6667, 0.3333, 0.353], ["Ga", 0.8333, 0.6667, 0.353], ["Ga", 0.8333, 0.1667, 0.353], ["N", 0.1667, 0.6667, 0.3403], ["N", 0.3333, 1.0, 0.3403], ["N", 0.1667, 0.1667, 0.3403], ["N", 0.3333, 0.5, 0.3403], ["N", 0.5, 0.8333, 0.3403], ["N", 0.5, 0.3333, 0.3403], ["N", 0.6667, 0.6667, 0.3403], ["N", 0.8333, 1.0, 0.3403], ["N", 0.6667, 0.1667, 0.3403], ["N", 0.8333, 0.5, 0.3403], ["N", 0.0, 0.8333, 0.3403], ["N", 1.0, 0.3333, 0.3403], ["H", 0.3333, 1.0, 0.3199], ["H", 0.1667, 0.1667, 0.3199], ["H", 0.3333, 0.5, 0.3199], ["H", 0.5, 0.8333, 0.3199], ["H", 0.6667, 0.6667, 0.3199], ["H", 0.6667, 0.1667, 0.3199], ["H", 0.8333, 0.5, 0.3199], ["H", 0.0, 0.8333, 0.3199], ["H", 1.0, 0.3333, 0.3199], ["Ga", 0.998, 0.4968, 0.0038], ["Ga", 0.1682, 0.833, 0.001], ["Ga", 0.9977, 0.9988, 0.9987], ["Ga", 0.168, 0.3349, 0.0009], ["Ga", 0.3323, 0.6647, 0.0003], ["Ga", 0.3336, 0.167, 0.999], ["Ga", 0.4997, 0.4998, 0.0002], ["Ga", 0.6703, 0.8372, 0.9983], ["Ga", 0.4984, 0.9978, 0.9996], ["Ga", 0.6623, 0.3276, 0.9989], ["Ga", 0.8373, 0.6648, 0.9979], ["Ga", 0.8336, 0.1635, 0.0017], ["N", 0.1677, 0.666, 0.0138], ["N", 0.3325, 0.9992, 0.0131], ["N", 0.1666, 0.1664, 0.0116], ["N", 0.333, 0.5006, 0.0139], ["N", 0.4999, 0.8318, 0.0118], ["N", 0.4996, 0.3338, 0.0128], ["N", 0.6712, 0.6685, 0.0108], ["N", 0.8343, 0.9988, 0.0141], ["N", 0.6659, 0.1627, 0.0128], ["N", 0.8278, 0.495, 0.0129], ["N", 0.001, 0.8334, 0.0121], ["N", 0.0005, 0.3311, 0.0137], ["Ga", 0.1678, 0.6674, 0.0524], ["Ga", 0.3334, 0.0002, 0.0517], ["Ga", 0.1667, 0.1661, 0.0511], ["Ga", 0.3334, 0.5003, 0.0522], ["Ga", 0.5006, 0.8336, 0.0512], ["Ga", 0.4999, 0.3334, 0.0514], ["Ga", 0.6679, 0.6675, 0.0507], ["Ga", 0.8335, 0.9994, 0.0521], ["Ga", 0.6663, 0.1662, 0.0516], ["Ga", 0.831, 0.4993, 0.0517], ["Ga", 0.9997, 0.8335, 0.0512], ["Ga", 0.0002, 0.3324, 0.0525], ["N", 0.0, 0.5, 0.0647], ["N", 0.1667, 0.8333, 0.0647], ["N", 0.0, 0.0, 0.0647], ["N", 0.1667, 0.3333, 0.0647], ["N", 0.3333, 0.6667, 0.0647], ["N", 0.3333, 0.1667, 0.0647], ["N", 0.5, 0.5, 0.0647], ["N", 0.6667, 0.8333, 0.0647], ["N", 0.5, 0.0, 0.0647], ["N", 0.6667, 0.3333, 0.0647], ["N", 0.8333, 0.6667, 0.0647], ["N", 0.8333, 0.1667, 0.0647], ["Ga", 0.0, 0.5, 0.1038], ["Ga", 0.1667, 0.8333, 0.1038], ["Ga", 0.0, 0.0, 0.1038], ["Ga", 0.1667, 0.3333, 0.1038], ["Ga", 0.3333, 0.6667, 0.1038], ["Ga", 0.3333, 0.1667, 0.1038], ["Ga", 0.5, 0.5, 0.1038], ["Ga", 0.6667, 0.8333, 0.1038], ["Ga", 0.5, 0.0, 0.1038], ["Ga", 0.6667, 0.3333, 0.1038], ["Ga", 0.8333, 0.6667, 0.1038], ["Ga", 0.8333, 0.1667, 0.1038], ["N", 0.1667, 0.6667, 0.1166], ["N", 0.3333, 1.0, 0.1166], ["N", 0.1667, 0.1667, 0.1166], ["N", 0.3333, 0.5, 0.1166], ["N", 0.5, 0.8333, 0.1166], ["N", 0.5, 0.3333, 0.1166], ["N", 0.6667, 0.6667, 0.1166], ["N", 0.8333, 1.0, 0.1166], ["N", 0.6667, 0.1667, 0.1166], ["N", 0.8333, 0.5, 0.1166], ["N", 0.0, 0.8333, 0.1166], ["N", 1.0, 0.3333, 0.1166], ["Ga", 0.1667, 0.6667, 0.1557], ["Ga", 0.3333, 1.0, 0.1557], ["Ga", 0.1667, 0.1667, 0.1557], ["Ga", 0.3333, 0.5, 0.1557], ["Ga", 0.5, 0.8333, 0.1557], ["Ga", 0.5, 0.3333, 0.1557], ["Ga", 0.6667, 0.6667, 0.1557], ["Ga", 0.8333, 1.0, 0.1557], ["Ga", 0.6667, 0.1667, 0.1557], ["Ga", 0.8333, 0.5, 0.1557], ["Ga", 0.0, 0.8333, 0.1557], ["Ga", 1.0, 0.3333, 0.1557], ["N", 0.0, 0.5, 0.1685], ["N", 0.1667, 0.8333, 0.1685], ["N", 0.0, 0.0, 0.1685], ["N", 0.1667, 0.3333, 0.1685], ["N", 0.3333, 0.6667, 0.1685], ["N", 0.3333, 0.1667, 0.1685], ["N", 0.5, 0.5, 0.1685], ["N", 0.6667, 0.8333, 0.1685], ["N", 0.5, 0.0, 0.1685], ["N", 0.6667, 0.3333, 0.1685], ["N", 0.8333, 0.6667, 0.1685], ["N", 0.8333, 0.1667, 0.1685], ["Ga", 0.0, 0.5, 0.2076], ["Ga", 0.1667, 0.8333, 0.2076], ["Ga", 0.0, 0.0, 0.2076], ["Ga", 0.1667, 0.3333, 0.2076], ["Ga", 0.3333, 0.6667, 0.2076], ["Ga", 0.3333, 0.1667, 0.2076], ["Ga", 0.5, 0.5, 0.2076], ["Ga", 0.6667, 0.8333, 0.2076], ["Ga", 0.5, 0.0, 0.2076], ["Ga", 0.6667, 0.3333, 0.2076], ["Ga", 0.8333, 0.6667, 0.2076], ["Ga", 0.8333, 0.1667, 0.2076], ["N", 0.1667, 0.6667, 0.2204], ["N", 0.3333, 1.0, 0.2204], ["N", 0.1667, 0.1667, 0.2204], ["N", 0.3333, 0.5, 0.2204], ["N", 0.5, 0.8333, 0.2204], ["N", 0.5, 0.3333, 0.2204], ["N", 0.6667, 0.6667, 0.2204], ["N", 0.8333, 1.0, 0.2204], ["N", 0.6667, 0.1667, 0.2204], ["N", 0.8333, 0.5, 0.2204], ["N", 0.0, 0.8333, 0.2204], ["N", 1.0, 0.3333, 0.2204], ["H", 0.3333, 1.0, 0.2407], ["H", 0.1667, 0.1667, 0.2407], ["H", 0.3333, 0.5, 0.2407], ["H", 0.5, 0.8333, 0.2407], ["H", 0.6667, 0.6667, 0.2407], ["H", 0.6667, 0.1667, 0.2407], ["H", 0.8333, 0.5, 0.2407], ["H", 0.0, 0.8333, 0.2407], ["H", 1.0, 0.3333, 0.2407], ["O", 0.9002, 0.328, 0.6534], ["Si", 0.0467, 0.337, 0.7609], ["O", 0.1772, 0.07, 0.6463], ["O", 0.8863, 0.6155, 0.7523], ["Si", 0.3369, 0.5089, 0.9524], ["O", 0.4879, 0.3457, 0.7366], ["O", 0.2326, 0.5632, 0.8261], ["O", 0.441, 0.7661, 0.8513], ["O", 0.3451, 0.6942, 0.5973], ["O", 0.2, 0.2094, 0.7115], ["O", 0.2218, 0.3135, 0.8211], ["Si", 0.9704, 0.0401, 0.781], ["O", 0.4786, 0.1374, 0.9195], ["Si", 0.0136, 0.6446, 0.9529], ["Si", 0.5244, 0.0249, 0.6563], ["O", 0.7185, 0.0231, 0.8644], ["Si", 0.1598, 0.412, 0.8128], ["In", 0.8592, 0.0509, 0.6257], ["O", 0.7244, 0.1906, 0.8178], ["O", 0.063, 0.2556, 0.6318], ["O", 0.3654, 0.4918, 0.7086], ["In", 0.4036, 0.8919, 0.7148], ["In", 0.5181, 0.8516, 0.6164], ["Si", 0.7678, 0.6111, 0.624], ["O", 0.7675, 0.3324, 0.7096], ["O", 0.3946, 0.8752, 0.6458], ["Si", 0.5244, 0.4829, 0.6566], ["O", 0.0623, 0.6322, 0.9233], ["Si", 0.3277, 0.0064, 0.8341], ["O", 0.1582, 0.8279, 0.5983], ["O", 0.0006, 0.8539, 0.6917], ["O", 0.9581, 0.594, 0.6911], ["O", 0.3638, 0.376, 0.653], ["O", 0.4547, 0.8277, 0.9114], ["Si", 0.4855, 0.1543, 0.9515], ["In", 0.8146, 0.477, 0.7842], ["O", 0.3693, 0.163, 0.5984], ["O", 0.8812, 0.6553, 0.9625], ["O", 0.0044, 0.0144, 0.5998], ["O", 0.5323, 0.1598, 0.6394], ["O", 0.6107, 0.4348, 0.6754], ["In", 0.5652, 0.225, 0.7224], ["O", 0.6949, 0.8879, 0.9633], ["O", 0.8176, 0.5028, 0.6341], ["O", 0.9038, 0.0061, 0.8102], ["O", 0.6292, 0.2809, 0.9636], ["Si", 0.8573, 0.329, 0.8302], ["O", 0.8477, 0.0412, 0.9198], ["O", 0.3298, 0.4907, 0.9207], ["O", 0.0249, 0.5139, 0.5962], ["In", 0.9436, 0.5051, 0.8903], ["O", 0.4847, 0.0412, 0.7432], ["O", 0.1831, 0.3766, 0.9637], ["Si", 0.841, 0.0117, 0.9512], ["In", 0.941, 0.5018, 0.7277], ["O", 0.4822, 0.7687, 0.7067], ["In", 0.0522, 0.8872, 0.625], ["O", 0.9679, 0.6839, 0.8738], ["O", 0.6586, 0.0127, 0.6451], ["O", 0.599, 0.5362, 0.6269], ["O", 0.9027, 0.9109, 0.7597], ["O", 0.3498, 0.1593, 0.963], ["O", 0.2893, 0.2673, 0.8903], ["Si", 0.2958, 0.6254, 0.8557], ["O", 0.1883, 0.8635, 0.8436], ["O", 0.1133, 0.3866, 0.7305], ["O", 0.0025, 0.5021, 0.9668], ["In", 0.7632, 0.7115, 0.7545], ["O", 0.1016, 0.7675, 0.6523], ["O", 0.9375, 0.3975, 0.7616], ["O", 0.8404, 0.7505, 0.6427], ["In", 0.8619, 0.1767, 0.8906], ["Si", 0.2571, 0.2047, 0.8063], ["In", 0.8509, 0.3551, 0.6135], ["Si", 0.075, 0.7589, 0.6844], ["O", 0.5049, 0.0211, 0.5947], ["O", 0.1833, 0.6571, 0.872], ["O", 0.8559, 0.4703, 0.8219], ["O", 0.3124, 0.3719, 0.5877], ["O", 0.4664, 0.0007, 0.9628], ["O", 0.139, 0.1007, 0.7853], ["Si", 0.1351, 0.7805, 0.8719], ["Si", 0.5042, 0.64, 0.7026], ["O", 0.5141, 0.0613, 0.6873], ["O", 0.8526, 0.3315, 0.9149], ["O", 0.6266, 0.2929, 0.7716], ["O", 0.3324, 0.6509, 0.9623], ["O", 0.887, 0.9981, 0.6659], ["Si", 0.2489, 0.3855, 0.8957], ["In", 0.7865, 0.4167, 0.6724], ["O", 0.6639, 0.6886, 0.7156], ["O", 0.2152, 0.8941, 0.8961], ["O", 0.6916, 0.8665, 0.5994], ["O", 0.83, 0.1748, 0.597], ["In", 0.3327, 0.1128, 0.8923], ["O", 0.9669, 0.1715, 0.7651], ["Si", 0.0684, 0.3706, 0.6534], ["O", 0.2009, 0.7952, 0.7044], ["In", 0.5645, 0.0769, 0.7846], ["O", 0.2824, 0.1256, 0.8308], ["O", 0.8778, 0.3344, 0.8623], ["O", 0.6268, 0.9349, 0.7878], ["In", 0.5121, 0.9316, 0.8775], ["O", 0.1698, 0.5309, 0.6472], ["O", 0.9931, 0.3279, 0.8174], ["In", 0.3187, 0.8208, 0.9368], ["Si", 0.5253, 0.3664, 0.7681], ["O", 0.1581, 0.7882, 0.964], ["O", 0.9719, 0.9986, 0.9628], ["O", 0.8655, 0.165, 0.965], ["In", 0.7246, 0.993, 0.8236], ["O", 0.1776, 0.4287, 0.7802], ["O", 0.3892, 0.9899, 0.8067], ["O", 0.3988, 0.2956, 0.7887], ["O", 0.1116, 0.334, 0.6818], ["In", 0.0893, 0.0775, 0.682], ["In", 0.2499, 0.2486, 0.6223], ["In", 0.789, 0.7948, 0.6805], ["O", 0.4662, 0.5024, 0.9648], ["O", 0.8347, 0.6687, 0.5955], ["In", 0.1815, 0.6812, 0.6225], ["O", 0.6472, 0.3004, 0.5955], ["In", 0.9995, 0.3427, 0.9419], ["Si", 0.5091, 0.1593, 0.6076], ["O", 0.2914, 0.4928, 0.8706], ["Si", 0.2063, 0.3576, 0.7086], ["O", 0.4343, 0.061, 0.8603], ["O", 0.0818, 0.3177, 0.903], ["O", 0.5518, 0.6352, 0.6707], ["O", 0.6352, 0.531, 0.7763]]}, "definitions": "The barrier for holes is the channel's valence edge less the insulator's, and that for electrons is the insulator's conduction edge less the channel's. By our own rule, the glass's valence edge passes over one filled level for every 20 anions, which in oxides usually puts it 0.2 to 0.7 eV under the highest, and with nitrogen can put it further. Its conduction edge passes over up to as many empty levels that are spread over fewer than ten atoms.", "run_times": ["r²SCAN and HSE06 on the channel's crystal (4 atoms): 11 s on 16 vCPUs (Intel Xeon).", "melt, quench and vibrations of the glass with PET-MAD, 6 runs (121 atoms): 1,505 to 3,036 s each on 4 vCPUs (AMD EPYC, Intel Xeon).", "r²SCAN relaxation of the glass in the DFT code, 6 runs (121 atoms): 483 to 802 s each on 16 vCPUs (AMD EPYC, Intel Xeon).", "levels of the glass in the DFT code, once with HSE06 and twice with dielectric-dependent PBE0, 6 runs (121 atoms): 249 to 633 s each on 16 vCPUs (AMD EPYC, Intel Xeon).", "melt and quench of the insulator on the channel with PET-MAD, 10 runs (298 atoms): 911 to 1,715 s each on 16 vCPUs (AMD EPYC, Intel Xeon).", "r²SCAN relaxation of the stack in the DFT code, 10 runs (388 atoms): 369 to 1,154 s each on 16 vCPUs (AMD EPYC, Intel Xeon)."]}